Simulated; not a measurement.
{"formula": "C13H13FN2O3", "space_group": "P-1", "property": "relaxed structure and formation energy", "method": {"name": "r²SCAN+rVV10", "program": "dft", "known_error": "On molecular and organic crystals with hydrogen in our tests, none with a Hubbard U, it put 14 formation energies 0.1 eV per atom below their measured enthalpies, and made volumes 5% too small, on average. Its competing phases and elements may have used any of our builds. Put on one zero, their energies agreed within 0.13 meV per atom in nine of ten, but about one magnetic run in fifty ended in another state."}, "notes": ["The hull is built from a list of measured and predicted phases of these elements, in the same method. Most of those were relaxed by a learned potential and then loosely by DFT, which in a few left the potential's cell as it was.", "The formation energy leaves out zero-point energy, which matters with so much hydrogen, and in our tests those of compounds rich in N–H bonds lay 0.06 to 0.19 eV per atom below their measured enthalpies.", "The cohesive energy is relative to free atoms, and not to free molecules.", "An organic compound can lie far above the hull and still keep, since its bonds change only over high barriers.", "The groups are judged by their atoms' distances, and leave out bonds to metals.", "A label such as C1 counts that element's sites, in the structure's order.", "The formation energy is relative to graphite, H₂ molecules, O₂ molecules, N₂ molecules and F₂ molecules.", "Our list of phases has no other structure of this formula, so none was compared.", "In a crystal of molecules, the gap in r²SCAN+rVV10 was typically 35 to 45% narrower than by G₀W₀ in our tests."], "structure": {"cell": {"a": 6.808, "b": 7.765, "c": 12.477, "alpha": 82.39, "beta": 79.94, "gamma": 69.16}, "sites": [["C", "2i", 0.0357, 0.3309, 0.2786], ["C", "2i", 0.0782, 0.4445, 0.1901], ["C", "2i", 0.1206, 0.8494, 0.3722], ["C", "2i", 0.1103, 0.1377, 0.2807], ["C", "2i", 0.2031, 0.3609, 0.0972], ["C", "2i", 0.2336, 0.0579, 0.1868], ["C", "2i", 0.2164, 0.6413, 0.9843], ["C", "2i", 0.2246, 0.917, 0.8721], ["C", "2i", 0.2774, 0.1693, 0.0963], ["C", "2i", 0.2852, 0.7233, 0.8862], ["C", "2i", 0.4129, 0.6133, 0.7966], ["C", "2i", 0.4085, 0.2418, 0.4788], ["C", "2i", 0.4309, 0.384, 0.3878], ["H", "2i", 0.0703, 0.7999, 0.4542], ["H", "2i", 0.0103, 0.5931, 0.1943], ["H", "2i", 0.0434, 0.8145, 0.3125], ["H", "2i", 0.1189, 0.7278, 0.0488], ["H", "2i", 0.2926, 0.7893, 0.3517], ["H", "2i", 0.2953, 0.9092, 0.184], ["H", "2i", 0.2778, 0.4767, 0.3661], ["H", "2i", 0.3495, 0.3864, 0.9378], ["H", "2i", 0.3689, 0.1077, 0.0224], ["H", "2i", 0.3256, 0.3087, 0.5534], ["H", "2i", 0.3181, 0.1629, 0.4579], ["H", "2i", 0.4356, 0.8536, 0.5056], ["H", "2i", 0.4817, 0.5326, 0.5934], ["O", "2i", 0.0556, 0.0457, 0.3739], ["O", "2i", 0.4499, 0.7162, 0.7062], ["O", "2i", 0.4792, 0.4433, 0.8025], ["N", "2i", 0.1756, 0.0769, 0.8599], ["N", "2i", 0.2602, 0.4601, 0.0023], ["F", "2i", 0.0837, 0.5915, 0.6303]], "relaxed_in": "r²SCAN+rVV10", "before_relaxation": {"source": "a measured one from the Crystallography Open Database", "space_group": "P-1", "cell": {"a": 7.145, "b": 7.58, "c": 13.441, "alpha": 83.39, "beta": 78.09, "gamma": 70.21}, "sites": [["C", "2i", 0.0259, 0.3541, 0.2671], ["C", "2i", 0.0741, 0.4551, 0.1806], ["C", "2i", 0.0781, 0.8808, 0.3727], ["C", "2i", 0.0935, 0.1594, 0.2764], ["C", "2i", 0.2, 0.3578, 0.0972], ["C", "2i", 0.2184, 0.0658, 0.1926], ["C", "2i", 0.2225, 0.6314, 0.9843], ["C", "2i", 0.2289, 0.9113, 0.882], ["C", "2i", 0.2693, 0.1643, 0.1043], ["C", "2i", 0.2884, 0.7122, 0.8932], ["C", "2i", 0.4122, 0.6007, 0.8079], ["C", "2i", 0.4371, 0.247, 0.451], ["C", "2i", 0.4398, 0.3927, 0.3671], ["H", "2i", 0.0188, 0.8411, 0.4384], ["H", "2i", 0.0241, 0.5856, 0.1776], ["H", "2i", 0.0245, 0.8458, 0.3209], ["H", "2i", 0.1447, 0.7111, 0.0359], ["H", "2i", 0.2221, 0.8216, 0.3621], ["H", "2i", 0.2684, 0.9353, 0.1957], ["H", "2i", 0.3032, 0.4633, 0.3571], ["H", "2i", 0.3308, 0.3772, 0.9555], ["H", "2i", 0.3522, 0.0989, 0.0484], ["H", "2i", 0.356, 0.3057, 0.5121], ["H", "2i", 0.381, 0.1592, 0.4329], ["H", "2i", 0.4274, 0.8178, 0.5379], ["H", "2i", 0.4979, 0.5208, 0.6171], ["O", "2i", 0.0322, 0.0788, 0.3675], ["O", "2i", 0.444, 0.7054, 0.7235], ["O", "2i", 0.4797, 0.4294, 0.8125], ["N", "2i", 0.1808, 0.0716, 0.8744], ["N", "2i", 0.2609, 0.4487, 0.0044], ["F", "2i", 0.0952, 0.5518, 0.6511]]}}, "values": {"formation_energy_eV_per_atom": -0.253, "energy_above_hull_meV_per_atom": 275, "cohesive_energy_eV_per_atom": 4.93, "band_gap_eV": 2.56, "gap_is_direct": false, "least_direct_gap_eV": 2.62, "density_g_per_cm3": 1.45, "volume_Å3_per_atom": 9.46, "magnetic_order": "none", "covalent_groups_of_non_metals_per_formula_unit": {"C13H13FN2O3": 1}, "dimensions_of_bonding": 0, "is_polar": false, "nearest_neighbours_Å": {"H–N": 1.02, "C–H": 1.08, "C–N": 1.16, "C–O": 1.23, "C–F": 1.35, "C–C": 1.38}, "neighbours": {"C1": "1 F at 1.35 Å and 2 C at 1.38 and 1.40 Å", "C2, C6 and C9": "1 H at 1.08 Å and 2 C at 1.38 to 1.40 Å (C–C–C 118 to 121°)", "C3": "3 H at 1.09 Å and 1 O at 1.43 Å", "C4": "1 O at 1.35 Å and 2 C at 1.39 and 1.40 Å", "C5": "2 C at 1.39 and 1.40 Å and 1 N at 1.40 Å", "C7": "1 H at 1.09 Å, 1 N at 1.33 Å and 1 C at 1.39 Å (N–C–C 123°)", "C8": "1 N at 1.16 Å and 1 C at 1.41 Å (N–C–C 180°)", "C10": "3 C (1 at 1.39, 1 at 1.41 and 1 at 1.46 Å)", "C11": "2 O at 1.23 and 1.33 Å and 1 C at 1.46 Å", "C12": "3 H at 1.09 Å and 1 C at 1.50 Å", "C13": "2 H at 1.09 Å (108° apart), 1 O at 1.45 Å and 1 C at 1.50 Å (O–C–C 107°)", "H1, H2, H3, H4, H5, H6, H7, H9, H10, H11, H12 and H13": "1 C at 1.08 to 1.09 Å", "H8": "1 N at 1.02 Å, facing 1 O at 1.84 Å (N–H···O 135°)", "O1 and O2": "2 C at 1.33 to 1.45 Å (116° apart)", "O3": "1 C at 1.23 Å", "N1": "1 C at 1.16 Å", "N2": "1 H at 1.02 Å and 2 C at 1.33 and 1.40 Å (C–N–C 128°)", "F": "1 C at 1.35 Å"}, "lowest_mixture_of_other_formulas": [{"formula": "C", "share_of_atoms": 0.406}, {"formula": "NH3·H2O", "space_group": "Pbca", "share_of_atoms": 0.219, "formation_energy_eV_per_atom": -0.675}, {"formula": "H2O", "space_group": "R-3", "share_of_atoms": 0.188, "formation_energy_eV_per_atom": -1.067, "structure_is_from": "the Materials Project"}, {"formula": "NH4F", "space_group": "P-43m", "share_of_atoms": 0.188, "formation_energy_eV_per_atom": -0.962, "structure_is_from": "our own calculations"}], "energy_above_that_mixture_meV_per_atom": 275}, "measured": ["Measured at an unlisted temperature: a = 7.145 Å, b = 7.580 Å, c = 13.441 Å, α = 83.39°, β = 78.09° and γ = 70.21° (Zhang et al., New Journal of Chemistry, 2012; COD 7052825). The relaxed volume is 9.6% smaller. In the measured cell, the relaxed fractional coordinates put the farthest atom 0.55 Å from its measured place."], "notes_on_the_results": {"notes": ["DFT reaches this structure both by itself and after a learned potential has taken the relaxation's first steps. No distortion of lower symmetry was looked for, except any that an order of spins or orbitals brings, so the crystal may be unstable against one.", "Its volume ends 10% smaller and its cell's c ends 7% shorter than in the measured structure from which it began. The calculation leaves out thermal and zero-point expansion.", "The strongest bonds, judged by their lengths, form separate C₁₃H₁₃O₃N₂F groups, and the shortest contact between those is H–H at 2.02 Å. Between atoms other than H it is O–O at 3.15 Å.", "The NH₄F in the mixture lies 11 meV per atom below a measured form, which is in space group P6_3mc (COD 2107259).", "No moments survive from a start with parallel spins.", "The band gap is indirect, from the zone-boundary point k = (0.5, 0.5, 0.5) to the zone-boundary point k = (0, 0.5, 0). The least direct gap lies at a point near k = (0.52, 0.33, 0.33). Here k is in the reciprocal axes of the conventional cell."]}, "run_times": {"relaxation_and_ground_state": ["The learned potential PET-MAD, first guess at the structure, which DFT may not use (64 atoms): 34 s on 4 vCPUs (Intel Xeon).", "r²SCAN+rVV10 single point, 2 runs (64 atoms, 18 k-points, spin-polarised): 14 to 18 s each on 16 vCPUs (AMD EPYC).", "r²SCAN+rVV10 relaxation, 5 runs (64 atoms): from 7 s (12 k-points, 2 steps) to 30 s (18 k-points, 16 steps) on 16 vCPUs, summing to 98 s.", "r²SCAN+rVV10 single point with band energies, 2 runs (64 atoms, 18 k-points): 19 s (bands at 59 k-points) and 64 s (bands at 96 k-points) on 16 vCPUs.", "Together these used 59 vCPU-minutes."]}}